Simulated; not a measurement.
{"formula": "Ca2BN2Cl", "space_group": "Pnma", "property": "phonon spectrum", "method": {"name": "harmonic phonons by finite displacements in r²SCAN", "program": "The DFT code for the forces and phonopy 4.13 for the interpolation, with our own scripts for the force constants and sums", "known_error": "In our tests of r²SCAN on insulators without moments, the highest optical frequency at Γ, without any longitudinal shift, was typically 1.3% from the measured one (91 crystals) and the entropy at 298 K 1.2% (62), with nine in ten within about 6 and 4%, but one soft polar mode was 30% too low."}, "notes": ["The force constants are from frozen waves at 8 distinct wavevectors, on a superlattice that is at least 7 Å across.", "The LO–TO splitting is from Born charges and ε∞ found by perturbation theory with r²SCAN.", "On a superlattice under 10 Å across the displacements may be off by 5% or more, since it has few of the long waves on which they rest.", "The sums over the modes are given whether or not the crystal survives to each temperature, and leave out anharmonicity and thermal expansion.", "An instability between the calculated wavevectors could be missed, as could a weak one to a uniform strain.", "The Debye temperature is that of a Debye spectrum with the same mean frequency, and can lie far from the usual one, which rests on the sound waves.", "The dispersion's lines are in the reciprocal axes of the conventional cell, and run from Γ up to the wave that doubles the primitive cell. A point with * is interpolated, which is least sure for the lowest branches, and can make a real mode imaginary. At ζ = 0 the longitudinal modes have their shift for that direction. On a superlattice under 10 Å across, a low mode with * can be off by half or more, as one was in our test of HfVGe.", "Wavevectors q are in the reciprocal axes of the conventional cell.", "The remaining notes are on the crystal's structure and ground state.", "The gap in r²SCAN is typically 20 to 30% too narrow, by our tests."], "structure": {"cell": {"a": 11.639, "b": 3.889, "c": 8.989}, "sites": [["Ca", "4c", 0.0898, 0.25, 0.1091], ["Ca", "4c", 0.17, 0.25, 0.5502], ["B", "4c", 0.3346, 0.25, 0.3185], ["N", "4c", 0.2871, 0.25, 0.1837], ["N", "4c", 0.3775, 0.25, 0.4575], ["Cl", "4c", 0.4387, 0.25, 0.8471]], "relaxed_in": "r²SCAN", "starting_structure": "a measured one from the Crystallography Open Database"}, "values": {"has_imaginary_modes": false, "highest_frequency_cm-1": 1794, "optical_frequencies_at_gamma_cm-1": [65, 76, 85, 88, 100, 102, 110, 111, 125, 135, 143, 148, 156, 156, 156, 160, 161, 164, 167, 173, 178, 182, 183, 190, 196, 198, 203, 204, 227, 243, 245, 254, 256, 290, 291, 294, 296, 297, 297, 300, 303, 308, 318, 330, 331, 354, 354, 355, 356, 356, 356, 358, 386, 588, 588, 589, 589, 626, 626, 631, 637, 1078, 1078, 1079, 1082, 1717, 1730, 1757, 1794], "frequencies_at_zone_boundary_cm-1": {"q = (1/2, 0, 0)": [40, 40, 49, 49, 88, 88, 90, 90, 102, 102, 115, 115, 126, 126, 148, 148, 158, 158, 160, 160, 171, 171, 178, 178, 187, 187, 190, 190, 204, 204, 226, 226, 238, 238, 263, 263, 293, 293, 295, 295, 299, 299, 304, 304, 320, 320, 340, 340, 353, 353, 355, 355, 356, 356, 404, 404, 588, 588, 589, 589, 628, 628, 637, 637, 1078, 1078, 1081, 1081, 1722, 1722, 1784, 1784], "q = (0, 0, 1/2)": [55, 55, 58, 58, 97, 97, 105, 105, 115, 115, 121, 121, 124, 124, 143, 143, 147, 147, 163, 163, 164, 164, 172, 172, 187, 187, 188, 188, 198, 198, 218, 218, 229, 229, 262, 262, 296, 296, 298, 298, 298, 298, 300, 300, 320, 320, 339, 339, 355, 355, 356, 356, 370, 370, 388, 388, 589, 589, 589, 589, 626, 626, 633, 633, 1078, 1078, 1081, 1081, 1750, 1750, 1792, 1792], "q = (1/2, 0, 1/2)": [58, 58, 65, 65, 85, 85, 87, 87, 123, 123, 131, 131, 135, 135, 138, 138, 152, 152, 153, 153, 163, 163, 176, 176, 182, 182, 187, 187, 204, 204, 220, 220, 235, 235, 249, 249, 295, 295, 296, 296, 297, 297, 298, 298, 329, 329, 336, 336, 356, 356, 356, 356, 375, 375, 386, 386, 589, 589, 589, 589, 629, 629, 632, 632, 1078, 1078, 1081, 1081, 1752, 1752, 1783, 1783], "q = (0, 1/2, 1/2)": [113, 113, 120, 120, 122, 122, 129, 129, 139, 139, 148, 148, 153, 153, 163, 163, 173, 173, 175, 175, 182, 182, 187, 187, 195, 195, 199, 199, 223, 223, 228, 228, 261, 261, 269, 269, 271, 271, 280, 280, 298, 298, 300, 300, 306, 306, 307, 307, 339, 339, 353, 353, 404, 404, 405, 405, 608, 608, 611, 611, 624, 624, 625, 625, 1074, 1074, 1075, 1075, 1715, 1715, 1722, 1722], "q = (1/2, 1/2, 1/2)": [113, 113, 113, 113, 133, 133, 133, 133, 139, 139, 139, 139, 160, 160, 160, 160, 168, 168, 168, 168, 187, 187, 187, 187, 201, 201, 201, 201, 225, 225, 225, 225, 264, 264, 264, 264, 276, 276, 276, 276, 299, 299, 299, 299, 305, 305, 305, 305, 347, 347, 347, 347, 405, 405, 405, 405, 609, 609, 609, 609, 625, 625, 625, 625, 1074, 1074, 1074, 1074, 1719, 1719, 1719, 1719], "q = (0, 1/2, 0)": [113, 113, 118, 118, 123, 123, 133, 133, 136, 136, 152, 152, 152, 152, 163, 163, 164, 164, 170, 170, 182, 182, 188, 188, 193, 193, 204, 204, 212, 212, 219, 219, 264, 264, 269, 269, 274, 274, 285, 285, 300, 300, 303, 303, 303, 303, 316, 316, 342, 342, 354, 354, 400, 400, 405, 405, 607, 607, 612, 612, 624, 624, 626, 626, 1074, 1074, 1075, 1075, 1715, 1715, 1722, 1722], "q = (1/2, 1/2, 0)": [114, 114, 114, 114, 133, 133, 133, 133, 138, 138, 138, 138, 158, 158, 158, 158, 169, 169, 169, 169, 182, 182, 182, 182, 201, 201, 201, 201, 218, 218, 218, 218, 265, 265, 265, 265, 282, 282, 282, 282, 301, 301, 301, 301, 305, 305, 305, 305, 352, 352, 352, 352, 402, 402, 402, 402, 610, 610, 610, 610, 625, 625, 625, 625, 1074, 1074, 1074, 1074, 1718, 1718, 1718, 1718]}, "dispersion_cm-1": {"(ζ, 0, 0)": {"ζ = 0": [0, 0, 0, 65, 77, 85, 88, 100, 102, 110, 111, 125, 135, 143, 148, 156, 156, 158, 160, 161, 163, 167, 173, 179, 182, 183, 190, 196, 198, 204, 222, 227, 243, 250, 254, 256, 290, 294, 296, 297, 297, 300, 303, 308, 310, 330, 331, 352, 354, 355, 355, 356, 356, 356, 386, 416, 588, 588, 589, 589, 625, 631, 637, 638, 1077, 1078, 1079, 1082, 1717, 1730, 1771, 1794], "ζ = 1/4*": [22, 25, 45, 55, 70, 84, 94, 95, 108, 108, 116, 121, 128, 133, 145, 148, 156, 159, 159, 164, 170, 171, 175, 176, 183, 184, 189, 197, 202, 206, 220, 228, 239, 243, 259, 263, 291, 294, 294, 296, 298, 299, 304, 306, 315, 322, 342, 346, 348, 355, 356, 356, 356, 356, 393, 413, 588, 588, 589, 589, 626, 630, 637, 637, 1077, 1078, 1080, 1082, 1718, 1727, 1775, 1791], "ζ = 1/2": [40, 40, 49, 49, 88, 88, 90, 90, 102, 102, 115, 115, 126, 126, 148, 148, 158, 158, 160, 160, 171, 171, 178, 178, 187, 187, 190, 190, 204, 204, 226, 226, 238, 238, 263, 263, 293, 293, 295, 295, 299, 299, 304, 304, 320, 320, 340, 340, 353, 353, 355, 355, 356, 356, 404, 404, 588, 588, 589, 589, 628, 628, 637, 637, 1078, 1078, 1081, 1081, 1722, 1722, 1784, 1784]}, "(0, ζ, 0)": {"ζ = 0": [0, 0, 0, 65, 77, 85, 88, 100, 102, 110, 111, 125, 135, 148, 156, 156, 156, 158, 160, 161, 163, 167, 173, 178, 182, 183, 190, 196, 198, 203, 204, 227, 243, 245, 254, 256, 290, 291, 296, 297, 297, 300, 303, 308, 318, 330, 331, 341, 354, 355, 355, 356, 356, 358, 386, 408, 588, 588, 589, 624, 625, 626, 631, 637, 1077, 1078, 1079, 1082, 1717, 1730, 1757, 1794], "ζ = 1/4*": [69, 79, 95, 95, 107, 113, 117, 123, 126, 128, 131, 143, 143, 146, 157, 157, 157, 160, 169, 171, 174, 176, 179, 190, 192, 198, 200, 208, 215, 219, 224, 233, 236, 244, 254, 260, 277, 281, 283, 286, 292, 297, 298, 303, 304, 314, 320, 322, 343, 345, 367, 377, 383, 387, 388, 399, 598, 598, 602, 620, 625, 625, 628, 630, 1075, 1075, 1077, 1077, 1713, 1720, 1738, 1761], "ζ = 1/2": [113, 113, 118, 118, 123, 123, 133, 133, 136, 136, 152, 152, 152, 152, 163, 163, 164, 164, 170, 170, 182, 182, 188, 188, 193, 193, 204, 204, 212, 212, 219, 219, 264, 264, 269, 269, 274, 274, 285, 285, 300, 300, 303, 303, 303, 303, 316, 316, 342, 342, 354, 354, 400, 400, 405, 405, 607, 607, 612, 612, 624, 624, 626, 626, 1074, 1074, 1075, 1075, 1715, 1715, 1722, 1722]}, "(0, 0, ζ)": {"ζ = 0": [0, 0, 0, 65, 77, 85, 88, 101, 102, 110, 111, 125, 135, 143, 148, 156, 156, 157, 160, 161, 163, 167, 178, 182, 183, 183, 190, 196, 203, 204, 205, 227, 243, 245, 254, 256, 290, 291, 294, 297, 297, 300, 303, 308, 314, 318, 331, 353, 355, 355, 356, 356, 356, 358, 386, 406, 588, 588, 589, 589, 625, 626, 632, 637, 1077, 1078, 1079, 1082, 1730, 1757, 1791, 1794], "ζ = 1/4*": [28, 30, 59, 78, 80, 81, 90, 96, 104, 112, 116, 128, 136, 137, 139, 148, 155, 159, 162, 162, 163, 166, 175, 181, 183, 186, 187, 189, 200, 201, 211, 224, 230, 239, 257, 262, 292, 293, 295, 297, 298, 299, 306, 313, 314, 317, 327, 345, 355, 356, 356, 356, 363, 370, 380, 401, 588, 589, 589, 589, 626, 626, 632, 635, 1078, 1078, 1079, 1082, 1738, 1756, 1791, 1793], "ζ = 1/2": [55, 55, 58, 58, 97, 97, 105, 105, 115, 115, 121, 121, 124, 124, 143, 143, 147, 147, 163, 163, 164, 164, 172, 172, 187, 187, 188, 188, 198, 198, 218, 218, 229, 229, 262, 262, 296, 296, 298, 298, 298, 298, 300, 300, 320, 320, 339, 339, 355, 355, 356, 356, 370, 370, 388, 388, 589, 589, 589, 589, 626, 626, 633, 633, 1078, 1078, 1081, 1081, 1750, 1750, 1792, 1792]}}, "density_of_states": {"bin_width_cm-1": 100, "percent_of_modes": [5, 32, 21, 18, 2, 2, 9, 0, 0, 0, 6, 0, 0, 0, 0, 0, 0, 6]}, "mean_frequency_cm-1": 399, "mean_frequency_by_element_cm-1": {"Ca": 205, "B": 773, "N": 525, "Cl": 157}, "debye_temperature_of_the_mean_frequency_K": 765, "widest_gap_cm-1": 631, "branch_groups": [{"branches": 56, "range_cm-1": [0, 416], "kinetic_energy_percent": {"Ca": 43, "N": 29, "Cl": 21}}, {"branches": 8, "range_cm-1": [588, 638], "kinetic_energy_percent": {"B": 64, "N": 35}}, {"branches": 4, "range_cm-1": [1073, 1082], "kinetic_energy_percent": {"N": 100}}, {"branches": 4, "range_cm-1": [1713, 1794], "kinetic_energy_percent": {"B": 72, "N": 28}}], "zero_point_energy_meV_per_atom": 74.1, "vibrational_free_energy_meV_per_atom": {"50 K": 74, "100 K": 72, "200 K": 62, "298 K": 43, "600 K": -49, "1000 K": -224}, "vibrational_entropy_J_per_K_mol_atoms": {"50 K": 1.2, "100 K": 5.5, "200 K": 14.4, "298 K": 21.5, "600 K": 36.1, "1000 K": 47.9}, "isochoric_heat_capacity_J_per_K_mol_atoms": {"50 K": 3.2, "100 K": 9.4, "200 K": 16.2, "298 K": 19.0, "600 K": 22.4, "1000 K": 23.8}, "isochoric_specific_heat_at_298_K_J_per_g_K": 0.74, "mean_on_site_force_constant_N_per_m": {"Ca": 117, "B": 583, "N": 362, "Cl": 55}, "rms_displacement_along_one_axis_at_298_K_Å": {"Ca": 0.095, "B": 0.091, "N": 0.099, "Cl": 0.107}, "rms_displacement_along_one_axis_at_0_K_Å": {"Ca": 0.05, "B": 0.06, "N": 0.062, "Cl": 0.057}, "rms_displacement_by_axis_at_298_K_Å": {"Ca": {"a": 0.092, "b": 0.089, "c": 0.102}, "B": {"a": 0.09, "b": 0.095, "c": 0.088}, "N": {"a": 0.104, "b": 0.099, "c": 0.092}, "Cl": {"a": 0.11, "b": 0.108, "c": 0.103}}}, "ground_state": {"method": "r²SCAN", "program": "dft", "energy_above_hull_meV_per_atom": 0, "magnetic_order": "none"}, "notes_on_the_results": {"notes": ["The optical frequencies at Γ are without the shift of the longitudinal modes, which takes none above the highest.", "The zone's boundary is listed only where a wave doubles the cell. The softest mode there has 53% of its kinetic energy on Ca, 24% on Cl and 18% on N, and moves the atoms mostly along c."]}, "run_times": {"this_property": ["r²SCAN single point (24 atoms, 32 k-points): 17 s on 4 vCPUs (AMD EPYC).", "r²SCAN single point, 97 runs: from 8 s (24 atoms, 32 k-points) to 21 s (48 atoms, 16 k-points) on 16 vCPUs (AMD EPYC), summing to 25 min.", "r²SCAN DFPT permittivity and Born charges with their ground state (24 atoms, 24 k-points, further k-points of its own for the field's response): 38 s on 4 vCPUs (Intel Xeon 6975P-C).", "phonopy, phonon spectrum and thermal properties from given force constants (24 atoms): 6 s on 4 vCPUs (AMD EPYC).", "phonopy, phonon density of states from given force constants (24 atoms): 3 s on 4 vCPUs (AMD EPYC).", "phonopy, phonon dispersion from given force constants (24 atoms): 2 s on 4 vCPUs (AMD EPYC).", "Together these used 6.8 vCPU-hours."]}}